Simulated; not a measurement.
{"formula": "La2BiO5", "space_group": "C2", "property": "electric field gradients and quadrupole couplings", "method": {"name": "r²SCAN", "program": "dft", "known_error": "In our tests on 74 crystals, 83 quadrupole couplings of various elements lay typically 10% from the measured ones, and within 25% four times in five, though small ones can be far off."}, "notes": ["The gradients are for atoms at rest. Vzz is the tensor's principal value of largest size. A coupling is the size of eQVzz/h, for the isotope's tabulated quadrupole moment Q (Stone, IAEA, INDC(NDS)-0833, 2021, and for Bi arXiv:2503.19488). A site's number counts its element's sites in the structure's order. The gradients are calculated with harder PAW data than usual, which can change the gradients at elements other than Bi by about a tenth.", "Spin–orbit coupling is left out, which can move the gradients at and beside Bi. In our tests it moved some heavy elements' by next to nothing, and Bi's in Bi₂Se₃ by over half.", "The remaining notes are on the crystal's structure and ground state.", "The gap in r²SCAN is typically 20 to 30% too narrow, by our tests."], "caution": "Some of these results are doubtful; see the notes after them.", "values": {"sites": {"La1": {"Vzz_1e21_V_per_m2": 23.9, "asymmetry": 0.58, "isotope": "139La", "quadrupole_coupling_size_MHz": 119, "highest_NQR_line_MHz": 24.6}, "La2": {"Vzz_1e21_V_per_m2": 15.0, "asymmetry": 0.92, "isotope": "139La", "quadrupole_coupling_size_MHz": 74.6, "highest_NQR_line_MHz": 14.5}, "La3": {"Vzz_1e21_V_per_m2": 12.3, "asymmetry": 0.0, "isotope": "139La", "quadrupole_coupling_size_MHz": 61.0, "highest_NQR_line_MHz": 13.1}, "La4": {"Vzz_1e21_V_per_m2": 12.7, "asymmetry": 0.01, "isotope": "139La", "quadrupole_coupling_size_MHz": 63.5, "highest_NQR_line_MHz": 13.6}, "Bi1": {"Vzz_1e21_V_per_m2": -10.9, "asymmetry": 0.01, "Vzz_axis": "at 47° to its shortest bond (to O)", "isotope": "209Bi", "quadrupole_coupling_size_MHz": 112, "highest_NQR_line_MHz": 18.6}, "Bi2": {"Vzz_1e21_V_per_m2": -29.8, "asymmetry": 0.92, "Vzz_axis": "along b", "isotope": "209Bi", "quadrupole_coupling_size_MHz": 304, "highest_NQR_line_MHz": 47.1}, "O1": {"Vzz_1e21_V_per_m2": 12.1, "asymmetry": 0.22, "isotope": "17O", "quadrupole_coupling_size_MHz": 7.48, "highest_NQR_line_MHz": 2.22}, "O2": {"Vzz_1e21_V_per_m2": 6.04, "asymmetry": 0.6, "isotope": "17O", "quadrupole_coupling_size_MHz": 3.74, "highest_NQR_line_MHz": 1.06}, "O3": {"Vzz_1e21_V_per_m2": 9.11, "asymmetry": 0.17, "isotope": "17O", "quadrupole_coupling_size_MHz": 5.64, "highest_NQR_line_MHz": 1.68}, "O4": {"Vzz_1e21_V_per_m2": 5.95, "asymmetry": 0.29, "isotope": "17O", "quadrupole_coupling_size_MHz": 3.68, "highest_NQR_line_MHz": 1.09}, "O5": {"Vzz_1e21_V_per_m2": 9.94, "asymmetry": 0.25, "isotope": "17O", "quadrupole_coupling_size_MHz": 6.15, "highest_NQR_line_MHz": 1.82}}}, "structure": {"cell": {"a": 5.684, "b": 17.008, "c": 5.613, "beta": 93.78}, "sites": [["La", "2a", 0, 0, 0], ["La", "2a", 0, 0.3247, 0], ["La", "2a", 0, 0.6618, 0], ["La", "2b", 0, 0.1633, 0.5], ["Bi", "2b", 0, 0.5115, 0.5], ["Bi", "2b", 0, 0.8074, 0.5], ["O", "4c", 0.1603, 0.4259, 0.7337], ["O", "4c", 0.2351, 0.7451, 0.2616], ["O", "4c", 0.2383, 0.585, 0.7373], ["O", "4c", 0.2495, 0.2531, 0.2447], ["O", "4c", 0.248, 0.5518, 0.2616]], "relaxed_in": "r²SCAN", "starting_structure": "a calculated one from the Alexandria database"}, "ground_state": {"method": "r²SCAN", "program": "dft", "energy_above_hull_meV_per_atom": 109, "magnetic_order": "none"}, "notes_on_the_results": {"notes": ["By Löwdin's projections, Bi1's p orbital along the axis of Vzz holds 0.57 electrons, and the two across it 0.57 each on average; Bi2's p orbital along the axis of Vzz holds 0.74 electrons, and the two across it 0.54 each on average. These counts move charge from anions to cations, so they compare only between sites with like neighbours, and to about 0.03 electron. In our tests such counts followed large changes of a gradient, but not always those of about 10%.", "Where the asymmetry is near 1, Vzz's sign and axis say little."]}, "run_times": {"this_property": ["r²SCAN single point with electric field gradients (16 atoms, 135 k-points, 800 eV cutoff): 34 s on 16 vCPUs (AMD EPYC).", "r²SCAN single point (16 atoms, 135 k-points): 17 s on 16 vCPUs (AMD EPYC).", "Together these used 14 vCPU-minutes."]}}